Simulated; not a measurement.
{"formula": "Ni2Pt", "space_group": "Cmcm", "property": "electric field gradients and quadrupole couplings", "method": {"name": "r²SCAN", "program": "our DFT code", "known_error": "These runs use our DFT code's usual PAW data, as the ground state did."}, "notes": ["The gradients are for atoms at rest. Vzz is the tensor's principal value of largest size. A coupling is the size of eQVzz/h, for the isotope's tabulated quadrupole moment Q (Stone, IAEA, INDC(NDS)-0833, 2021).", "Spin–orbit coupling is left out, which can move the gradients at and beside Pt. In our tests it moved some heavy elements' by next to nothing, and Bi's in Bi₂Se₃ by over half.", "We haven't compared a gradient at Pt with measurement, so the known error doesn't cover it.", "The gradients are those of the magnetic state, whose order, uneven filling of the orbitals or slight distortion can give a site a gradient or an asymmetry that the structure's symmetry forbids. Where it makes a site's atoms differ, the largest is given. An NQR line leaves out the hyperfine field of that order, which would split it.", "The remaining notes are on the crystal's structure and ground state.", "r²SCAN can give a metal moments that are too large, or that the real one lacks, and can choose the wrong order."], "caution": "Some of these results are doubtful; see the notes after them.", "structure": {"cell": {"a": 7.707, "b": 4.457, "c": 4.312}, "sites": [["Ni", "8g", 0.1692, 0.1768, 0.25], ["Pt", "4c", 0, 0.6863, 0.25]], "relaxed_in": "r²SCAN", "starting_structure": "a calculated one from the Alexandria database"}, "values": {"sites": {"Ni": {"Vzz_1e21_V_per_m2": 1.23, "asymmetry": 0.75, "isotope": "61Ni", "quadrupole_coupling_size_MHz": 4.8, "highest_NQR_line_MHz": 2.61}, "Pt": {"Vzz_1e21_V_per_m2": -2.58, "asymmetry": 0.51, "Vzz_axis": "along c"}}}, "ground_state": {"method": "r²SCAN", "program": "our DFT code", "energy_above_hull_meV_per_atom": 60, "magnetic_order": "ferromagnetic"}, "notes_on_the_results": {"notes": ["By Löwdin's projections in our DFT code, Pt's d orbitals hold 9.05 electrons, and dxy + dx²−y² − (dxz + dyz)/2 − dz² is −0.02, with z along the axis of Vzz. These counts move charge from anions to cations, so they compare only between sites with like neighbours, and to about 0.03 electron. A positive imbalance makes Vzz more positive, but uneven p orbitals, which aren't counted, often outweigh it.", "The gradient at Pt is what is left of large parts that cancel.", "The gradient at Ni is less sure than the known error says. In our repeats of gradients over 0.3 × 10²¹ V/m² that passed our other checks, our DFT code's and VASP's sizes differed by over a quarter at 17 of 48 sites of Ni, against 4% of the sites of most other elements.", "At Ni, a coarser mesh of k-points may change the gradient by up to a quarter, or by 0.04 × 10²¹ V/m² where it is small.", "The remaining notes are on the crystal's structure and ground state.", "Another structure of this formula, one from Alexandria in space group Cmcm too but with its atoms arranged differently, lies 53 meV per atom below the crystal."]}, "run_times": {"this_property": ["Our DFT code, r²SCAN single point with electric field gradients (6 atoms, 5,488 k-points, spin-polarised): 2.1 min on 16 vCPUs (Intel Xeon).", "Our DFT code, r²SCAN single point with electric field gradients on a coarser k-mesh as a check (6 atoms, 2,548 k-points, spin-polarised): 27 s on 16 vCPUs (Intel Xeon).", "Our DFT code, r²SCAN single point (6 atoms, 1,152 k-points, spin-polarised): 5.4 min on 4 vCPUs (Intel Xeon).", "Together these used 62 vCPU-minutes."]}}